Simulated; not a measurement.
{"formula": "Rh2HfIn", "space_group": "Fm-3m", "property": "a calculation that gave no result", "of": {"calculation": "the spins' linear response", "settings": {"transition": "Curie", "functional": "r2SCAN"}}, "method": {"name": "the spins' linear response, for the crystal as relaxed in r²SCAN", "program": "dft"}, "caution": "The crystal's structure or ground state is in some doubt; see the notes after the results.", "structure": {"cell": {"a": 6.439}, "sites": [["Rh", "8c", 0.25, 0.25, 0.25], ["Hf", "4a", 0, 0, 0], ["In", "4b", 0.5, 0.5, 0.5]], "relaxed_in": "r²SCAN", "starting_structure": "a calculated one from the Materials Project"}, "ground_state": {"method": "r²SCAN", "program": "dft", "energy_above_hull_meV_per_atom": 23, "magnetic_order": "ferromagnetic", "kind_of_order_is_decided_in_this_method": false}, "notes_on_the_results": {"notes": ["The calculation in r²SCAN gave no ordering temperature. In this calculation the moments die, so there is nothing to couple.", "The remaining notes are on the crystal's structure and ground state.", "The crystal lies 23 meV per atom above another structure of this formula, one from OQMD in space group I4/mmm.", "The magnetic order is undecided, since the lowest states are too close to rank with confidence. DFT often gives a metal weak moments that the real one lacks, so this one's may not be real."]}, "run_times": {"this_calculation": ["r²SCAN single point (4 atoms, 6×6×6 k-mesh, spin-polarised, light settings): 11 s on 4 vCPUs (Intel Xeon)."]}}